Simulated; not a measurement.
{"formula": "YbPd3B", "space_group": "Pm-3m", "property": "plasma frequency and Fermi velocity", "method": {"name": "r²SCAN", "program": "The DFT code and BoltzTraP2 26.3.1", "known_error": "In our tests on 28 metals, its plasma frequencies missed the measured ones by 13% in the median and were mostly too high, most of all in the magnets Fe and FeSn, at 1.7 and 2.6 times the measured."}, "notes": ["BoltzTraP2 interpolated the bands from 5566 irreducible k-points. The sums over the Fermi surface are at 300 K, without spin–orbit coupling, averaged over magnetic domains. The plasma frequency is Drude's, unscreened. All electrons are taken to have one mean free path λ, which isn't calculated. Correlations that make electrons heavier are left out.", "These are the figures of the magnetic order that is given, and can change much with that order.", "The remaining notes are on the crystal's structure and ground state.", "r²SCAN binds trivalent Yb too weakly, by about 0.6 eV for each Yb atom beyond its usual error, and divalent YbCl₂ by 0.4, in our tests against measurement. It also puts Yb's filled 4f levels too high, which narrows the gap of a compound of divalent Yb or closes it.", "r²SCAN can give a metal moments that are too large, or that the real one lacks, and can choose the wrong order."], "values": {"plasma_frequency_eV": 3.18, "rms_fermi_velocity_1e5_m_per_s": 1.79, "resistivity_times_mean_free_path_1e-16_ohm_m2": 12.5}, "structure": {"cell": {"a": 4.275}, "sites": [["Yb", "1a", 0, 0, 0], ["Pd", "3c", 0, 0.5, 0.5], ["B", "1b", 0.5, 0.5, 0.5]], "relaxed_in": "r²SCAN", "starting_structure": "a calculated one from the Materials Project"}, "ground_state": {"method": "r²SCAN", "program": "dft", "energy_above_hull_meV_per_atom": 148, "magnetic_order": "antiferromagnetic"}, "notes_on_the_results": {"notes": ["On their own k-mesh, these sums have 1.90 states per eV and atom at the Fermi level."]}, "run_times": {"this_property": ["r²SCAN single point with band energies, 27 runs (10 atoms, 512 k-points, spin-polarised): from 90 s (bands at 60 k-points) to 2.7 min (bands at 464 k-points) on 16 vCPUs (AMD EPYC), summing to 52 min.", "BoltzTraP2, band interpolation and Boltzmann transport, 5 runs (10 atoms, 18 bands): from 10 s (60 irreducible k-points) to 41 s (2,048 irreducible k-points) on 4 vCPUs (AMD EPYC), summing to 92 s.", "BoltzTraP2, band interpolation and Boltzmann transport (10 atoms, 18 bands, 5,566 irreducible k-points): 2.7 min on 32 vCPUs (Intel Xeon).", "Together these used 15 vCPU-hours."]}}